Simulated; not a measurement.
{"title": "Selective deposition: HfCl₄ [hafnium tetrachloride] on a layer of the inhibitor BuCN [pentanenitrile] on bare Ru(0001)", "layer": {"each_molecule_binds_by": "BuCN → C₅H₈N* + ½ H₂", "molecules_in_the_full_cell": 4, "molecules_per_nm2": 2.5, "note": "The layer is taken as given here, whether or not it would form and last at a process's temperature."}, "notation": "A star marks what is bound to the surface, and an inhibitor's group is written as its formula in square brackets.", "series": [{"series": "Selective deposition: HfCl₄ [hafnium tetrachloride] on a layer of BuCN [pentanenitrile] on each surface", "what_changes": "the surface"}, {"series": "Selective deposition: each precursor on a layer of BuCN [pentanenitrile] on bare Ru(0001)", "what_changes": "the precursor"}, {"series": "Selective deposition: HfCl₄ [hafnium tetrachloride] on a layer of each inhibitor on bare Ru(0001)", "what_changes": "the inhibitor"}], "method": {"slab": "The slab was cut from the bulk crystal, with 4 atomic layers. The lowest 2 are held at the bulk's places. Its pattern was then repeated in a wider cell. Learned potentials proposed the layer's packing. For this record DFT relaxed all but the 50 held atoms of the slab's 156 (Ru₁₀₀C₂₀H₃₂N₄), in a periodic cell of 13.49 by 13.49 Å at 120° (1.57 nm²) that is 27.5 Å high. Those atoms and that height are the full layer's.", "dft": "Plane-wave PAW DFT, with a cutoff of 510 eV (around which the plane waves fade out), a 2×2 mesh of k-points shifted from Γ by 0.5 and 0.5 of a step, Gaussian smearing of 0.2 eV and a dipole correction. Each gas is one molecule in a box, at the same cutoff. Structures were converged on r²SCAN+rVV10's own forces, to 0.05 eV/Å, or at worst 0.1, unless a doubt says otherwise, by our optimiser, in which a learned potential only chooses the next point. Each energy is then a single point with a search for lower electronic states, magnetic ones included. The values in optB88-vdW and rev-vdW-DF2 are such single points on r²SCAN+rVV10's structures, and not those methods' own minima or saddles.", "search": "The structures were proposed by the potential PET-MAD (PET-MAD-S 1.6, learned from r²SCAN without spin), with D3(BJ) added. For binding, the whole precursor was dropped on the layer from up to 32 starts, and the lowest were briefly annealed with the layer. A reaction's own start counts as bound too, unless the potential's way in to it has a hump that would hinder it. A lower start behind such a hump is noted, or listed as a reaction if it binds by over 1.8 eV. Each search's energies count from the lowest, in DFT, of a few forms of the layer alone, among them any lower one that it had itself made. These reactions were searched, unless a note says otherwise: the sort that is fastest on the clean face and up to two others, at the roomiest places that the layer leaves, and the likeliest of a few sorts of attack on the inhibitor. For each, the precursor was lowered into the layer from up to 32 starts, held with its bonds half made, and annealed. The lowest structures were climbed to saddles, or scanned along those bonds. Where the top was low, the precursor was also drawn back out by stages, to look for a higher point on its way in. DFT then converged the best path's top and its products, but didn't follow the path between them. A saddle has a negative curvature in DFT along the reacting bonds, and may have soft unstable motions besides. Where none was reached, the top is a structure that springs held, without the springs' energy, which can lie above or below the true saddle. Where the way in has a top too, the values are for the one whose free energy at 500 K is estimated to be higher, and each rate takes whichever is higher by its own method and temperature. A second learned potential also annealed some of the best structures, and its structure is used where DFT found that clearly lower. A lower pose or path, or another reaction altogether, may exist.", "states": "All of these are r²SCAN+rVV10's, unless a key names another method. An atom's number is its place in the cell, and a bonded neighbour is any atom within about 1.3 times the sum of the covalent radii, which at a saddle can be a mere contact. Energies count from the surface before the step, with any arriving gas far away. The dipole is the whole cell's, and is positive where its positive end is on top. The room above a site is the mean distance to the inhibitors' nearest heavy atom from points 1.5, 3 and 4.5 Å above it, each counted up to 6 Å. Positions are those of the precursor and the atoms that hold it, with the vacuum along +z.", "rates": "Rates are by transition-state theory, from each named method's energies on r²SCAN+rVV10's structures, with a value for each temperature. The spread is the range of the methods' logarithms. rev-vdW-DF2 and optB88-vdW are close kin, so their agreement shows little. Gases are ideal, with their translation, rigid rotation, symmetry number and spin. Vibrations from the clean face are r²SCAN+rVV10's harmonic ones for the same sort of state without the inhibitor, so they leave out any entropy that crowding takes. Estimated vibrations come from a rule of ours, which turns a gas's rigid motions into soft vibrations and is fitted to calculated ones, so their prefactors are only typical ones. On 919 calculated states, most of them outside that fit, it misses the free energy's thermal part by 12% on average (about 13-fold in a rate at 280 °C), and by far more with bulky ligands, so it's shifted to match a like calculated state where there is one. Every site is taken to cover 0.2 nm², to match the calculated one, to ignore its neighbours and to trap each molecule that strikes it while it's empty. Desorption follows from that by detailed balance. “At once” marks a constant over kT/h, about 10¹³ s⁻¹, where this theory fails and no spread is given. A reaction's rate is how fast an unreacted site is converted for good, if that were its only reaction. A product can fall back until its by-product leaves, or until a further step uses it up, which is assumed to take a second. Only the time that a site spends unreacted is counted, so a rate can exceed that step's. The rate includes the wait for a molecule, so it can't exceed the collisions, and methods that all reach that limit may still differ on the barrier. Tunnelling, other conformers and a weakly bound molecule's free gliding are left out, so the spread isn't the whole error. These are single steps on an ideal face, and not rates of growth."}, "known_errors": ["This method's transition states missed our check against measurements: r²SCAN+rVV10 put 18 of 19, mostly of small molecules on silicon and metals, lower against the gas than experiments do, and was off by 0.38 eV on average (76% of their mean size, or 3.7 decades in a rate at 250 °C), and rev-vdW-DF2 by 0.30 eV (59%). A second check judged r²SCAN+rVV10's mean errors by pass marks that we fixed beforehand. Its measurements are mostly of small molecules, and its desorptions mostly of weakly bound ones, near 200 K. The 55 free-energy barriers to desorption from metals were 22% off, mostly too high, which passes, but is no better than guessing one value for all (rev-vdW-DF2 was 30% off, mostly too low, and misses). Without Au and Ag r²SCAN+rVV10's error is 32%, which would miss. The 31 on bare oxides and graphite were 18% off, which passes (rev-vdW-DF2 was 29% off, and misses). The 20 prefactors of desorption were 1.5 decades off, mostly too high, which only just passes, but is no better than guessing one value for all. The 16 free-energy barriers to a first reaction on metals were 26% off, mostly too low, which misses (rev-vdW-DF2 was 26% off, mostly too low, and misses). The 14 free-energy barriers to a layer's decomposition on metals were 51% off, mostly too high, which misses, and is no better than guessing one value for all (rev-vdW-DF2 was 50% off, and misses). The worst was four times too high, in a perfect layer that left its fragments no free site, and 3 more layers gave no value. The 10 chances that a precursor reacts at a collision were 4.2 decades off, too high in 8, which misses, and is no better than guessing one value for all (rev-vdW-DF2 was 4.0 decades off, too high in 8, and misses). About half of those references are our estimates from the dose that saturates a face, whereas the calculation is for its best site. The 12 chances that H₂ or CH₄ reacts at a collision with a metal were 1.6 decades off, too high in 12, which passes (rev-vdW-DF2 was 1.0 decades off, too high in 10, and passes). The 43 full layers' densities were 27% off, which misses. On metals the outcome was right for 42 of 43 molecules that react on heating, and 18 of 27 that leave whole, which misses. Another 5 of its slowest cases hadn't ended. No rate was checked for a precursor of Mo, Ru or Hf, on a native oxide, or for any precursor on a layer.", "The layer is one packing in a small periodic cell, on an ideal slab, and a missing molecule repeats in every cell. A real layer has a range of gaps, and boundaries and dirt, and can spread aside to make room. A co-reactant can also change it, as by hydrolysing a silane's remaining ligands. So these numbers don't say whether a real film grows. No barrier in a layer has been checked against a measurement.", "Forty cases on layers were searched again, from another seed and with twice the effort. In r²SCAN+rVV10, 76 bound states moved by 0.06 eV on average (5% of the binding), and three were lower by 0.2 to 0.9 eV. 126 reactions' tops moved by 0.15 eV (13% of their mean distance from the gas's level): 12 were lower by 0.2 to 1.3 eV, and 14 higher by 0.2 to 1.0. So the fastest rate at 250 °C moved over a hundredfold on 17 of 75 faces. Both searches share their potentials and their rules for sites, and can miss the same path.", "Outside the rates, energies are electronic ones, extrapolated to no smearing, with no zero-point, thermal or entropy terms and no spin–orbit coupling. They hold for this slab and coverage, and the slab's size wasn't varied for this case.", "These are calculated steps on ideal slabs, and no forecast of whether or where a film grows, even where the methods agree. A rule that we built on such steps called 22 of 50 published cases of selective deposition rightly (44%), where always saying “no selectivity” gets 25."], "on_the_full_layer": {"the_layer_alone": {"room_above_the_roomiest_site_Å": 3.3, "work_function_eV": 3.71, "dipole_e_Å": 1.25}, "binding": {"doubts": ["Some of these results are doubtful; see the notes after them."], "value": {"quantity": "adsorption energy of the whole precursor, which is negative where it binds", "eV": {"r²SCAN+rVV10": -2.29, "optB88-vdW": -2.16, "rev-vdW-DF2": -1.92}, "agreement": "The slab's 3 methods with dispersion agree on the sign, and span 0.37 eV, or 16% of r²SCAN+rVV10's value."}, "held_by": "bonding of its Hf to an inhibitor's N, bonding of its Cl to the face's Ru and bonding of its Hf to the face's Ru", "shortest_distances_Å": {"its Cl to the face's Ru": 2.47, "its Hf to an inhibitor's N": 2.16}, "height_of_its_Hf_above_the_undisturbed_layer's_highest_heavy_atom_Å": 0.2, "bader_charge_of_the_bound_molecule_e": -0.05, "notes_on_the_results": {"doubts": ["The search moved inhibitors by up to 1.9 Å across the face, and the energies include that. No barrier to those moves was calculated, so the layer may block more than this shows."]}}, "reactions": [{"sort": "scission of its Hf–Cl bond", "equation": "HfCl₄ → HfCl₃* + Cl*", "outcome": "Its products didn't keep their bonds as DFT relaxed them."}, {"sort": "an attack at the N that anchors the inhibitor, with a ligand going to the face's Ru", "equation": "[C₅H₈N]* + HfCl₄ → Cl* + [C₅H₈N]HfCl₃*", "outcome": "Its products didn't keep their bonds as DFT relaxed them."}], "rates": {"celsius": [150, 250, 350], "gas_pressure_Pa": 10, "log10_collisions_with_a_site_per_second": [4.2, 4.1, 4.1], "the_whole_molecule": {"vibrations": "estimated", "entropy_of_adsorption_J_per_mol_K_at_250_C_and_1_bar": -186, "desorption": {"log10_prefactor_per_second_at_250_C": 17.6, "arrhenius_activation_energy_eV_at_250_C": {"r²SCAN+rVV10": 2.22, "rev-vdW-DF2": 1.86, "optB88-vdW": 2.1}, "log10_rate_constant_per_second": {"r²SCAN+rVV10": [-8.9, -3.8, -0.4], "rev-vdW-DF2": [-4.5, -0.3, 2.6], "optB88-vdW": [-7.4, -2.6, 0.6], "spread": [4.4, 3.5, 3.0]}}, "log10_share_of_sites_taken_if_it_did_not_react": {"r²SCAN+rVV10": [0.0, 0.0, 0.0], "rev-vdW-DF2": [0.0, 0.0, 0.0], "optB88-vdW": [0.0, 0.0, 0.0], "spread": [0.0, 0.0, 0.0]}}}, "notes_on_the_results": {"doubts": ["No reaction with lasting products was found, which doesn't show that there is none."]}}, "on_the_layer_with_one_molecule_missing": {"the_layer_alone": {"room_above_the_roomiest_site_Å": 4.0, "work_function_eV": 3.91, "dipole_e_Å": 1.08}, "binding": {"value": {"quantity": "adsorption energy of the whole precursor, which is negative where it binds", "eV": {"r²SCAN+rVV10": -3.6, "optB88-vdW": -3.14, "rev-vdW-DF2": -3.05}, "agreement": "The slab's 3 methods with dispersion agree on the sign, and span 0.55 eV, or 15% of r²SCAN+rVV10's value."}, "held_by": "bonding of its Hf to an inhibitor's N, bonding of its Hf to the face's Ru and bonding of its Cl to the face's Ru", "shortest_distances_Å": {"its Hf to the face's Ru": 2.78, "its Hf to an inhibitor's N": 2.03}, "height_of_its_Hf_above_the_undisturbed_layer's_highest_heavy_atom_Å": -0.5, "bader_charge_of_the_bound_molecule_e": -0.21}, "reactions": [{"sort": "scission of its Hf–Cl bond", "equation": "HfCl₄ → HfCl₃* + Cl*", "outcome": "DFT converged a saddle, which in the learned potential leads from the whole precursor to the products. On the way in between the inhibitors, the potential found no hump that lay above both its own top of the reaction and a level 1.1 eV under the gas.", "doubts": ["Some of these results are doubtful; see the notes after them."], "values": [{"quantity": "energy of the saddle, from the layer and the gas apart", "eV": {"r²SCAN+rVV10": -3.45, "optB88-vdW": -2.83, "rev-vdW-DF2": -2.87}, "agreement": "The slab's 3 methods with dispersion agree on the sign, and span 0.62 eV, or 18% of r²SCAN+rVV10's value."}, {"quantity": "barrier, from the bound precursor to the saddle", "eV": {"r²SCAN+rVV10": 0.15, "optB88-vdW": 0.31, "rev-vdW-DF2": 0.17}, "agreement": "The slab's 3 methods with dispersion span 0.16 eV, or 107% of r²SCAN+rVV10's value."}, {"quantity": "that top less the same reaction's on the clean face, each from its own reactants apart, in its own cell and at its own best site, which needn't be the same one", "eV": {"r²SCAN+rVV10": -0.63, "optB88-vdW": -0.58, "rev-vdW-DF2": -0.55}, "agreement": "The slab's 3 methods with dispersion agree on the sign, and span 0.08 eV, or 13% of r²SCAN+rVV10's value."}, {"quantity": "reaction energy with all the products on the surface, from the layer and the gas apart", "eV": {"r²SCAN+rVV10": -3.49, "optB88-vdW": -2.86, "rev-vdW-DF2": -2.91}, "agreement": "The slab's 3 methods with dispersion agree on the sign, and span 0.63 eV, or 18% of r²SCAN+rVV10's value."}], "states": [{"state": "the reaction's top", "energy_eV": -3.45, "lengths_Å": {"Hf143–Cl144": 2.93, "Cl144–Ru76": 2.85}, "height_of_its_Hf_above_the_undisturbed_layer's_highest_heavy_atom_Å": -0.7, "bonded_neighbours_Å": {"Ru76": "9 Ru at 2.55 to 2.71", "Hf143": "N106 2.02, Cl145 2.38, Cl147 2.45, Cl144 2.93, Cl146 2.97, Ru86 2.72, Ru82 2.73, Ru81 3.23, Ru87 3.32", "Cl144": "Ru81 2.44, Ru77 2.64, Hf143 2.93"}, "bader_charges_e": {"Ru76": 0.06, "Hf143": 2.18, "Cl144": -0.58}, "work_function_eV": 4.18, "dipole_e_Å": 0.82}, {"state": "the products on the surface", "energy_eV": -3.49, "lengths_Å": {"Hf143–Cl144": 3.44, "Cl144–Ru76": 2.53}, "height_of_its_Hf_above_the_undisturbed_layer's_highest_heavy_atom_Å": -0.7, "bonded_neighbours_Å": {"Ru76": "Cl144 2.53, 9 Ru at 2.56 to 2.71", "Hf143": "N106 2.02, Cl145 2.37, Cl147 2.42, Cl146 2.86, Ru86 2.69, Ru82 2.72, Ru87 3.20, Ru81 3.35", "Cl144": "Ru81 2.45, Ru76 2.53, Ru77 2.54"}, "bader_charges_e": {"Ru76": 0.09, "Hf143": 2.16, "Cl144": -0.53}, "work_function_eV": 4.13, "dipole_e_Å": 0.87}], "positions_Å": {"the reaction's top": "Ru76 12.14 0.81 12.27; Ru77 9.47 0.78 12.29; Ru81 10.80 3.09 12.34; Ru86 9.46 5.49 12.36; Ru87 6.75 5.45 12.38; Ru91 8.11 7.79 12.28; Ru95 10.79 7.80 12.26; Hf143 8.82 4.17 14.65; Cl144 10.58 1.85 14.42; Cl145 10.02 4.40 16.68; Cl146 9.54 7.03 14.28; Cl147 6.77 5.50 14.92"}, "notes_on_the_results": {"doubts": ["Bonds that the equation doesn't show have changed in the reaction's top (Hf143–Cl146 parted), and its energy includes that.", "Bonds that the equation doesn't show have changed in the products on the surface (Hf143–Cl146 parted), and its energy includes that."]}}], "not_searched": ["No further reaction was searched, since in the learned potential the precursor reacts freely with the face itself."], "note_on_the_rates": "The bound precursor hardly leaves at these temperatures, so its metal is taken up however slowly it then reacts.", "rates": {"celsius": [150, 250, 350], "gas_pressure_Pa": 10, "log10_collisions_with_a_site_per_second": [4.2, 4.1, 4.1], "the_whole_molecule": {"vibrations": "estimated", "entropy_of_adsorption_J_per_mol_K_at_250_C_and_1_bar": -186, "desorption": {"log10_prefactor_per_second_at_250_C": 17.6, "arrhenius_activation_energy_eV_at_250_C": {"r²SCAN+rVV10": 3.54, "rev-vdW-DF2": 2.98, "optB88-vdW": 3.07}, "log10_rate_constant_per_second": {"r²SCAN+rVV10": [-24.6, -16.5, -11.0], "rev-vdW-DF2": [-17.9, -11.1, -6.5], "optB88-vdW": [-19.0, -12.0, -7.3], "spread": [6.7, 5.4, 4.5]}}, "log10_share_of_sites_taken_if_it_did_not_react": {"r²SCAN+rVV10": [0.0, 0.0, 0.0], "rev-vdW-DF2": [0.0, 0.0, 0.0], "optB88-vdW": [0.0, 0.0, 0.0], "spread": [0.0, 0.0, 0.0]}}, "reactions": [{"equation": "HfCl₄ → HfCl₃* + Cl*", "note": "By r²SCAN+rVV10 at 150 °C its product mostly falls back, so its rate rests on the assumed further step, and would be higher if that is quicker, as when its parts move apart on the metal or one of them desorbs.", "vibrations": "from the clean face and estimated", "over_its_transition_state_from_the_bound_molecule": {"log10_prefactor_per_second_at_250_C": 13.1, "arrhenius_activation_energy_eV_at_250_C": {"r²SCAN+rVV10": 0.2, "rev-vdW-DF2": 0.22, "optB88-vdW": 0.36}, "log10_rate_constant_per_second": {"r²SCAN+rVV10": [10.8, 11.2, 11.5], "rev-vdW-DF2": [10.5, 11.0, 11.3], "optB88-vdW": [8.9, 9.7, 10.2], "spread": [1.9, 1.5, 1.3]}}, "log10_reverse_rate_constant_per_second": {"r²SCAN+rVV10": [12.0, 12.1, 12.2], "rev-vdW-DF2": [12.1, 12.2, 12.2], "optB88-vdW": [12.1, 12.2, 12.2], "spread": [0.1, 0.1, 0.0]}, "log10_rate_of_first_reaching_its_product_per_site_per_second": {"r²SCAN+rVV10": [4.2, 4.1, 4.1], "rev-vdW-DF2": [4.2, 4.1, 4.1], "optB88-vdW": [4.2, 4.1, 4.1], "spread": [0.0, 0.0, 0.0]}, "log10_rate_per_site_per_second": {"r²SCAN+rVV10": [-1.3, -0.9, -0.7], "rev-vdW-DF2": [-1.6, -1.2, -0.9], "optB88-vdW": [-3.2, -2.5, -2.0], "spread": [1.9, 1.6, 1.3]}}]}}, "run_times": ["annealing of the layer with the learned potential PET-MAD and D3(BJ), 2 runs (142 to 156 atoms): 283 to 558 s each on 16 vCPUs (AMD EPYC, Intel Xeon).", "search for the precursor's poses on the layer with the learned potential PET-MAD and D3(BJ), 2 runs (147 to 161 atoms): 421 to 936 s each on 16 vCPUs (AMD EPYC, Intel Xeon).", "search for the precursor's reaction in the layer with the learned potential PET-MAD and D3(BJ), 3 runs (147 to 161 atoms): 2,623 to 4,975 s each on 16 vCPUs (AMD EPYC).", "r²SCAN+rVV10 relaxation of a molecule in the DFT code, with the learned potential PET-MAD choosing the steps (5 atoms): 25 s on 8 vCPUs (AMD EPYC).", "r²SCAN+rVV10 single point of a molecule in the DFT code, with a search for lower electronic states (5 atoms): 30 s on 8 vCPUs (AMD EPYC).", "r²SCAN+rVV10 relaxation, with the learned potential PET-MAD choosing the steps, 10 runs (142 to 161 atoms): 84 to 1,335 s each on 16 vCPUs (AMD EPYC, Intel Xeon).", "anneals by molecular dynamics, and relaxations with a learned potential, and not DFT, 3 runs (147 to 161 atoms): 160 to 184 s each on one shared H100.", "r²SCAN+rVV10 single point, with a search for lower electronic states, 7 runs (142 to 161 atoms): 1,461 to 6,953 s each on 16 vCPUs (AMD EPYC, Intel Xeon).", "rev-vdW-DF2 single point, with a search for lower electronic states, 6 runs (142 to 161 atoms): 731 to 1,783 s each on 16 vCPUs (AMD EPYC, Intel Xeon).", "optB88-vdW single point, with a search for lower electronic states, 6 runs (142 to 161 atoms): 681 to 1,180 s each on 16 vCPUs (AMD EPYC, Intel Xeon).", "rev-vdW-DF2 single point of a molecule in the DFT code, with a search for lower electronic states (5 atoms): 24 s on 8 vCPUs (AMD EPYC).", "optB88-vdW single point of a molecule in the DFT code, with a search for lower electronic states (5 atoms): 24 s on 8 vCPUs (AMD EPYC).", "r²SCAN+rVV10 search for a saddle in the DFT code, with the learned potential PET-MAD choosing the steps (147 atoms): 644 s on 16 vCPUs (AMD EPYC)."]}